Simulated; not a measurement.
{"formula": "CaAg5In2", "space_group": "Immm", "property": "orbital make-up of the electronic states", "method": {"name": "r²SCAN, with Löwdin's projections of the states", "program": "our DFT code", "known_error": "In our tests on 61 crystals, our DFT code and VASP agreed within 0.05 eV on a centre and 1 point on a share nine times in ten, but another choice of orbitals often changes a share by 10 to 60% of itself, and typically moves a centre by 0.1 eV, or by 0.3 for an early metal's d and 0.7 for a metal's p."}, "notes": ["Our DFT code projects the states on free atoms' orbitals, made orthogonal by Löwdin's method, and our own script averages over energy, so counts and shares are approximate.", "A shell's centre is the mean energy of the middle 80% of its filled states, over all its element's atoms, and its marks are the means around their 10% and 90% points. Its count includes its share of the bonds, so a formally empty shell has one too.", "Energies are from the Fermi level, and states are counted down to −12 eV, or −17 for In 5s and In 5p. A shell may have gaps between its marks, so its centre is a mean and needn't be a level. Weight in a distant band can pull a mark far out, and the centre too.", "Densities of states are of both spins, and are converged to about 5%, except beside narrow peaks and in dips. Those at the Fermi level are averaged over about 0.1 eV, so beside a steep edge they take in its tail.", "The rest of the states lies in shells that aren't named, such as most elements' outer s, or in no orbital, as between the atoms. Most metals' empty p shells aren't projected on, so their neighbours' counts and shares take in part of that weight.", "The empty d shell of Ca is projected on for the shares, and not for the counts.", "The d shell of Ca is wide enough to take in part of the neighbours' states, so its weight at the Fermi level can be too high.", "These states are calculated without spin–orbit coupling, which would split In 5p."], "structure": {"cell": {"a": 3.883, "b": 7.768, "c": 11.531}, "sites": [["Ca", "2a", 0, 0, 0], ["Ag", "2d", 0.5, 0, 0.5], ["Ag", "8l", 0, 0.1946, 0.3759], ["In", "4j", 0.5, 0, 0.2436]], "relaxed_in": "r²SCAN", "starting_structure": "a calculated one from the Alexandria database"}, "values": {"filled_shells": {"Ag 4d": {"electrons_per_atom": 9.8, "centre_eV": -4.94, "lower_mark_eV": -6.0, "upper_mark_eV": -3.9}, "In 5s": {"electrons_per_atom": 1.5, "centre_eV": -5.52, "lower_mark_eV": -7.8, "upper_mark_eV": -1.5}, "In 5p": {"electrons_per_atom": 2.6, "centre_eV": -2.49, "lower_mark_eV": -5.8, "upper_mark_eV": -0.3}}, "states_at_the_fermi_level_per_eV_per_atom": 0.4, "mean_states_per_eV_per_atom_in_ranges_from_the_fermi_level": {"−1.5 to 0 eV": 0.37, "−0.3 to 0 eV": 0.39, "0 to 0.3 eV": 0.37, "0 to 1.5 eV": 0.33}, "shares_at_the_fermi_level_percent": {"In 5p": 44, "Ca 3d": 15, "Ag 4d": 8, "In 5s": 5, "the rest": 28}, "states_at_the_fermi_level_per_eV_per_atom_of_its_element": {"Ca 3d": 0.47, "Ag 4d": 0.049, "In 5s": 0.086, "In 5p": 0.71}}, "ground_state": {"method": "r²SCAN", "program": "our DFT code", "energy_above_hull_meV_per_atom": 96, "magnetic_order": "none"}, "notes_on_the_results": {"notes": ["Within 1.5 eV of the Fermi level the density of states, per eV and atom and averaged over about 0.1 eV, is highest (0.40) at the Fermi level. Within 1.5 eV of the Fermi level it is lowest (0.30) at +1.05 eV."]}, "run_times": {"this_property": ["Our DFT code, r²SCAN single point with density of states, 2 runs (8 atoms, 10×10×10 k-mesh, 19×19×19 k-mesh for the density of states): 49 to 55 s each on 16 vCPUs (AMD EPYC).", "Of these, the runs added for the analysis of the shells (methods run: r²SCAN) used 13 vCPU-minutes.", "Of these, the runs added for the analysis of the Fermi level (methods run: r²SCAN) used 15 vCPU-minutes.", "A calculation may also rest on runs that weren't added for it."]}}